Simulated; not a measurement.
{"formula": "Na3TiF6", "space_group": "P2_1/c", "property": "Bader charges", "method": {"name": "r²SCAN+U (U = 1.4 eV on Ti), with Bader's analysis of the density", "program": "our DFT code", "known_error": "In our tests on over 100 crystals, our DFT code's and VASP's mean charges of an element differed by 0.01 e in the median, and by about 0.3 e at most, in perchlorates, where our DFT code's match a calculation with all the electrons."}, "notes": ["A Bader charge is not an oxidation state: in a salt it's usually smaller, and in an alloy it also counts how the atoms share the space.", "Our own script averages the atoms' charges, and gives any maximum of the density on a bond between two like atoms of a non-metal or metalloid to those atoms.", "The remaining notes are on the crystal's structure and ground state.", "In our tests on five chlorides and bromides, the gap in r²SCAN with a U was up to 1.5 eV too narrow. We have tested no fluoride, whose gap may be several eV too narrow.", "r²SCAN+U can choose the wrong magnetic order, or give one to a crystal that really has none.", "A U can give moments to a compound with one d electron that really has none, as it does the metal SrVO₃, and VO₂, whose ions really pair."], "caution": "The crystal's structure or ground state is in some doubt; see the notes after the results.", "structure": {"cell": {"a": 5.527, "b": 5.71, "c": 9.615, "beta": 123.78}, "sites": [["Na", "2a", 0, 0, 0], ["Na", "4e", 0.2265, 0.0605, 0.7417], ["Ti", "2d", 0.5, 0, 0.5], ["F", "4e", 0.1471, 0.1768, 0.443], ["F", "4e", 0.2563, 0.7202, 0.4246], ["F", "4e", 0.3923, 0.0635, 0.2668]], "relaxed_in": "r²SCAN+U (U = 1.4 eV on Ti)", "starting_structure": "a calculated one from the Materials Project"}, "values": {"mean_charges_e": {"Na": 0.91, "Ti": 2.19, "F": -0.82}, "mean_basin_volumes_Å3": {"Na": 8.2, "Ti": 8.0, "F": 15.6}}, "ground_state": {"method": "r²SCAN+U", "program": "our DFT code", "energy_above_hull_meV_per_atom": 0, "magnetic_order": "ferromagnetic", "kind_of_order_is_decided_in_this_method": false}, "notes_on_the_results": {"notes": ["The remaining notes are on the crystal's structure and ground state.", "The magnetic order is undecided, since the lowest states are too close to rank with confidence."]}, "run_times": {"this_property": ["Our DFT code, r²SCAN+U single point with Bader charges (20 atoms, 168 k-points, spin-polarised): 56 s on 16 vCPUs (Intel Xeon)."]}}